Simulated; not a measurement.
{"formula": "ScB2", "space_group": "P6/mmm", "property": "relaxed structure and ground state", "method": {"name": "PBE+D3", "program": "dft", "in_general": "The crystal is relaxed with density functional theory in a plane-wave PAW code, using PBE+D3, with spin. That is PBE, a GGA functional, with the D3(BJ) correction for dispersion forces. DFT starts from a learned potential's guess (PET-MAD or PET-OMat) where that lies near the starting structure, and from the starting structure too where the guess goes far. A few collinear magnetic orders are tried wherever a moment survives, and the relaxation keeps the starting symmetry unless such an order lowers it. All this is at 0 K, for perfectly ordered crystals, without zero-point energy, spin–orbit coupling or a Hubbard U."}, "values": {"volume_Å3_per_atom": 9.75, "density_g_per_cm3": 3.78, "formation_energy_eV_per_atom": -0.919, "band_gap_eV": 0.0, "magnetic_order": "none"}, "structure": {"cell": {"a": 3.114, "c": 3.484}, "sites": [["Sc", "1a", 0, 0, 0], ["B", "2d", "1/3", "2/3", 0.5]], "relaxed_in": "PBE+D3", "starting_structure": "a measured one from the Crystallography Open Database", "before_relaxation": {"space_group": "P6/mmm", "cell": {"a": 3.15, "c": 3.52}, "sites": [["Sc", "1a", 0, 0, 0], ["B", "2d", "1/3", "2/3", 0.5]]}}, "measured": ["Measured at an unlisted temperature: a = 3.150 Å and c = 3.520 Å (Inorganic Materials (USSR) 3, 1304, 1967; COD 1510831). The relaxed volume is 3.3% smaller."], "notes_on_the_results": {"notes": ["Relaxed ScB₂: space group P6/mmm, 3 atoms in the primitive cell, 9.75 Å³ per atom, 3.78 g/cm³", "Neighbours: Sc has 12 B at 2.50 Å and 8 Sc (6 at 3.11 and 2 at 3.48 Å). B has 3 B at 1.80 Å and 6 Sc at 2.50 Å.", "Formation energy: −0.919 eV per atom, from hcp Sc (space group P6_3/mmc) and α-rhombohedral B (space group R-3m).", "Magnetism: no moments. No lower state came from starting with parallel spins.", "Band gap (PBE+D3): none, so it is a metal. The density of states at the Fermi level, averaged over about 0.1 eV, is 0.31 per eV per atom."]}, "run_times": {"this_calculation": ["PBE+D3 single point, 4 runs (3 atoms): from 1 s (448 k-points, spin-polarised) to 2 s (1,210 k-points, spin-polarised, light settings) on 4 vCPUs, summing to 5 s.", "PBE+D3 relaxation, 2 runs (3 atoms, 5 steps): 6 s (1,584 k-points) and 14 s (8,379 k-points) on 4 vCPUs (Intel Xeon).", "PBE+D3 single point with band energies (3 atoms, 1,859 k-points, bands at 500 k-points): 2 s on 4 vCPUs (AMD EPYC).", "s-dftd3, D3 dispersion energies at several volumes (3 atoms): 1 s on 4 vCPUs (AMD EPYC).", "Together these used 1.9 vCPU-minutes."]}}